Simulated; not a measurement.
{"formula": "TlAlCr2O8", "space_group": "C2/m", "property": "effective masses", "method": {"name": "r²SCAN without spin–orbit coupling or phonons, as the bare bands' conductivity masses, averaged over each edge's carriers at 300 K", "program": "The DFT code and BoltzTraP2 26.3.1"}, "notes": ["A carrier's mass is the harmonic mean over directions.", "The distance to the next band is the least at one k-point, among the states within 0.1 eV of the edge.", "Coordinates of k are in the reciprocal axes of the conventional cell.", "The remaining notes are on the crystal's structure and ground state.", "In a chromate or an alkali metal's vanadate, the gap in r²SCAN can be too wide, as four were by 15 to 23% in our tests."], "caution": "Some of these results are doubtful; see the notes after them.", "values": {"electron_mass_mₑ": 3.4, "electron_masses_by_direction_mₑ": {"at 17° from c": 2.6, "at 17° from the normal to the bc plane": 3.7, "along b": 4.2}, "electron_density_of_states_mass_mₑ": 3.8, "effective_density_of_conduction_states_at_300_K_per_cm3": 1.9e+20, "conduction_bottom_at": "zone-boundary point k = (1, 0, 0)", "distance_to_the_next_conduction_band_eV": 0.2, "hole_mass_mₑ": 2.6, "hole_masses_by_direction_mₑ": {"normal to the ab plane": 1.5, "along b": 2.8, "along a": 7.3}, "hole_density_of_states_mass_mₑ": 9.0, "effective_density_of_valence_states_at_300_K_per_cm3": 6.8e+20, "valence_top_at": "zone-boundary point k = (0, 0, 0.5)", "distance_to_the_next_valence_band_eV": 0.0}, "structure": {"cell": {"a": 8.653, "b": 5.361, "c": 7.759, "beta": 94.57}, "sites": [["Tl", "2a", 0, 0, 0], ["Al", "2c", 0, 0, 0.5], ["Cr", "4i", 0.3687, 0, 0.7006], ["O", "4i", 0.214, 0, 0.5659], ["O", "4i", 0.3244, 0, 0.897], ["O", "8j", 0.0273, 0.2453, 0.3304]], "relaxed_in": "r²SCAN", "starting_structure": "a calculated one, made by putting other elements into a structure from the Materials Project or the Crystallography Open Database and relaxing it with the learned potential PET-OMat"}, "ground_state": {"method": "r²SCAN", "program": "dft", "energy_above_hull_meV_per_atom": 0, "magnetic_order": "none"}, "notes_on_the_results": {"notes": ["HSE06 puts the valence top at zone-boundary point k = (1, 0, −0.5), so the holes' masses may differ from these."], "on_the_method": {"known_error": "We have no test on bands as narrow as its electrons', whose masses depend strongly on the functional, and whose real carriers often hop as small polarons, while in our tests the holes' masses of nine semiconductors were 13% off HSE06's."}}, "run_times": {"this_property": ["r²SCAN single point with band energies, 2 runs (12 atoms, 48 k-points): 7 s (bands at 1 k-point) and 18 s (bands at 88 k-points) on 4 vCPUs (AMD EPYC).", "r²SCAN single point with band energies, 4 runs (12 atoms, 48 k-points): from 9 s (bands at 293 k-points) to 10 s (bands at 320 k-points) on 16 vCPUs (AMD EPYC), summing to 38 s.", "BoltzTraP2, band interpolation and Boltzmann transport (12 atoms, 8 bands, 604 irreducible k-points): 9 s on 4 vCPUs (Intel Xeon).", "Together these used 12 vCPU-minutes."]}}